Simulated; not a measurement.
{"formula": "Ag3BiCd2O6", "space_group": "C2/m", "property": "vacancy", "of": {"defect": "O vacancy", "site": ["O", "8j", 0.0926, 0.3454, 0.325], "charge": 0}, "method": {"name": "r²SCAN supercell, relaxed in a fixed cell", "program": "dft", "known_error": "In 25 pure metals the vacancy's energy was 0.3 eV from the measured one on average and up to 1.1 eV off, and O's in twelve oxides 0.8 eV and up to 1.9; no alloy or metallic compound was checked, and of magnetic compounds only two oxides, whose O vacancies were 0.3 and 0.9 eV too high."}, "notes": ["It is in a supercell of 48 atoms that repeats every 9.5 Å.", "In the compound the chemical potential of O is at most its element's, and wherever it is lower, the vacancy costs less by as much.", "An element's sites are numbered in the order in which the structure lists them.", "The values leave out spin–orbit coupling.", "The remaining notes are on the crystal's structure and ground state.", "r²SCAN puts Cu's and Ag's filled d levels too high, so such a compound's gap is typically 0.8 to 1.5 eV too narrow, and can close."], "structure": {"cell": {"a": 5.834, "b": 10.142, "c": 6.689, "beta": 107.87}, "sites": [["Ag", "2a", 0, 0, 0], ["Ag", "4g", 0, 0.3494, 0], ["Bi", "2d", 0, 0.5, 0.5], ["Cd", "4h", 0, 0.1669, 0.5], ["O", "4i", 0.1289, 0, 0.3252], ["O", "8j", 0.0926, 0.3454, 0.325]], "relaxed_in": "r²SCAN", "starting_structure": "a guess, made by putting other elements into another crystal's structure, and relaxing or resizing it with learned potentials"}, "values": {"formation_energy_with_its_atom_put_in_its_element_eV": 1.75, "the_same_with_no_atom_moved_eV": 2.36, "element_as": "O₂ molecules", "change_of_net_moment_muB": 0.0}, "ground_state": {"method": "r²SCAN", "program": "dft", "energy_above_hull_meV_per_atom": 0, "magnetic_order": "none"}, "notes_on_the_results": {"notes": ["Of the sites that DFT relaxed, the cheapest is O2.", "Relaxing moves the nearest atoms: 1 Ag by 0.02 Å inwards; 1 Bi by 0.17 Å inwards; 2 Cd by 0.18 Å outwards on average. That counts only the distance from the site, and the whole move is up to 0.62 Å. The distances that shorten by 0.4 Å or more, to under 3.6 Å, are 1 Ag–Bi from 3.68 to 3.08 Å and 1 Ag–O from 3.83 to 3.39 Å.", "A learned potential (PET-OMat) gave DFT its first guesses, and found no other low minimum by pushing the atoms around this vacancy. From the undistorted crystal, DFT reached the same energy. Also relaxed: O1, 0.08 eV higher (its largest move is Ag's 0.51 Å and its shortest new contact is Ag–Bi at 3.16 Å)."]}, "run_times": {"this_property": ["The learned potential PET-OMat, relaxations of a supercell with a vacancy (47 atoms, 2 defect positions): 65 s on 16 vCPUs (AMD EPYC).", "r²SCAN relaxation in a fixed cell, 5 runs (24 k-points): from 29 s to 75 s (both of those: 47 atoms, 7 steps) on 16 vCPUs (AMD EPYC), summing to 4.5 min.", "r²SCAN single point, 13 runs: from 17 s (12 atoms, 720 k-points) to 3.2 min (47 atoms, 180 k-points) on 16 vCPUs (AMD EPYC), summing to 14 min.", "r²SCAN single point (12 atoms, 96 k-points): 13 s on 4 vCPUs (AMD EPYC).", "Together these used 5.2 vCPU-hours.", "Its runs, timed or not, include those on the perfect crystal, but not any shared ones behind its element's energy."]}}